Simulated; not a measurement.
{"film": "amorphous In–Ga–Zn oxide (In:Ga:Zn = 3:1:2)", "defect": "an oxygen vacancy", "method": "Plane-wave PAW DFT in VASP 6.6.1, with the potentials In_d, Ga_d_GW, Zn, O and H, at 450 eV, in a periodic amorphous cell of about 72 metal atoms, made self-consistent at the one k-point (¼, ¼, ¼). Each run begins with a rough one in PBEsol, which in a charged cell gives a BRMIX warning, as it starts from neutral atoms. Every run is a single point at a structure that r²SCAN relaxed in our DFT code, in a cell that a learned potential had quenched. A defect's structure is a minimum from a search about one site. It needn't be the lowest there, nor its charge the stable one. The cell has one defect for about 100 O, and a uniform background cancels any charge. Its O are matched to the perfect film's by the least movement, which also names any vacant site, and a distance from the defect is from the nearest of that site and its H. r²SCAN and LAK are meta-GGAs, and HSE06 is a screened hybrid. A shift is a core electron's binding energy, as XPS sees it, less its element's mean in the perfect cell. An initial-state shift has no hole, and is that of the depth of r²SCAN's 1s level, for the metals too. A shift with the hole comes from the cost in total energy of taking an electron from one atom's O 1s, In 3d, Ga 2p or Zn 2p shell and out of the cell, while the valence electrons relax, without spin, and the atoms and the other core electrons are held. That cost less the 1s level's depth is set against its mean over eight O, or two atoms of that metal, drawn at random from the perfect cell, and the difference is added to the initial-state shift. A defect's cell is aligned with the perfect one on the levels of the half of the atoms that lie furthest from the defect. The atoms described are any hydroxyl's O, the nearest metal to any H on metal and, where electrons are trapped, the nearby metal or pair of metals whose spheres gain most s electrons in r²SCAN. Beside an H, those must also match the metals that hold the electrons in our DFT code. If that leaves no O or no metal, the most changed one is added, which is that within 4 Å whose 1s level the defect moves most, up or down. In, Ga and Zn count as bonded to O within 2.65, 2.35 and 2.5 Å, and to H within 2.45, 2.2 and 2.25, and H to O within 1.3.", "film's_making": "The film is modelled by 7 cubic, periodic and stoichiometric cells of 168 atoms, with no surface and no hydrogen of their own. A learned potential cooled each from a melt, at 10 K/ps from 1,900 to 700 K, at no pressure. 1 more of this film's cells was dropped for beginning to crystallise. r²SCAN relaxed the cells to zero pressure, though a cube keeps a shear stress of about 1 GPa, and aged them: it put a vacancy (neutral, and +2) or a proton at each O, or a hydride beside each metal atom, relaxed, undid that and relaxed again, and kept any form that was over 0.04 eV lower with no O–O or metal–metal bond. A wider search can still find lower ones. A sputtered or ALD film isn't made so, and its structure may differ.", "known_errors": "An initial-state shift can have the wrong sign beside a defect: in our first 450 or so defects, r²SCAN's hole added 0.4 to 1.0 eV at a hydroxyl, and took 0.3 to 1.0 eV from a metal with trapped electrons, 0.2 ± 0.1 from a hydride's metal and 0.1 ± 0.2 from an O beside a vacancy. Beside a charged defect that was alone, with no free carriers, the shifts would be roughly 0.2 eV higher for each positive charge and lower for each negative one, which can be 100% of them, and that isn't added. The few drawn atoms leave the zero of the shifts with a hole unsure by about 0.04 eV, or 8% of a shift of 0.5 eV. In five defects' cells, a cutoff of 600 eV or four k-points moved r²SCAN's shifts by at most 0.01 eV, or 2% of their mean size. Between gases, such shifts were within about 5% of those of PySCF with all electrons, though each metal had only two or three gases. No larger cell was tried, and no second code has repeated a film.", "lab_check": "Against hydroxyls' measured O 1s shifts in eight crystalline hydroxides and oxyhydroxides, r²SCAN's were 14% (0.16 eV) off on average, mostly too small, which passes our bar of 25%. LAK's and HSE06's were 12% off. In amorphous InGaZnO₄, ZnGa₂O₄ and ZnAl₂O₄, seven separations of O 1s from a metal's line, less the same in that metal's own oxide, were 92% (0.23 eV) off in r²SCAN, which misses that bar, though the sources themselves scatter by 0.1 to 0.3 eV. The shifts of metal–metal bonds in GaSe and InSe had the right sign and were 33% too small, but are too few for a test. No shift at a vacancy or a hydride was checked.", "series": "XPS shifts: oxygen vacancies in amorphous In–Ga–Zn oxide (In:Ga:Zn = 3:1:2)", "cell": {"name": "cell 1, site 120", "atoms_with_no_defect": "In36 Ga12 Zn24 O96", "side_Å": 12.97, "film's_density_g/cm³": 6.19}, "charge": "+2", "metals_about_the_vacant_site_in_the_perfect_film": "In2Zn2", "atoms_within_4_Å_of_the_defect_or_described_below,_by_their_numbers_in_this_cell,_xyz_in_Å": "the vacant site: 0.00 0.00 0.00; O 116: -1.75 0.47 0.91; Zn 51: -0.92 -1.58 1.13; In 34: 1.74 0.77 -1.40; O 107: -1.61 -1.67 -0.86; In 25: -0.57 2.17 1.14; Zn 64: -2.38 0.14 -0.88; O 158: 1.07 2.39 -0.21; O 144: 0.68 -0.68 -2.47; O 123: 0.67 -1.35 2.49; O 86: 0.46 1.36 2.69; O 103: 2.81 0.61 1.27; In 28: 0.02 -2.84 -1.41; Ga 40: 1.81 0.14 2.76; O 163: -1.88 1.48 -2.41; Zn 67: -0.72 0.31 -3.36; O 138: -0.22 -3.53 0.59; O 142: 3.49 -0.27 -1.16; O 140: -2.28 -1.69 2.54; O 91: -1.60 3.56 -0.02; Zn 48: 2.83 2.55 0.94", "atoms": [{"line": "O 1s of atom 107", "is": "the most changed O within 4 Å", "neighbours_(and_how_many_O_each_metal_has)": "Zn at 1.97 Å (4 O), Zn at 2.02 Å (4 O), In at 2.08 Å (5 O), Zn at 2.10 Å (5 O)", "from_the_defect_Å": 2.47, "in_the_perfect_film": "Zn at 1.89 Å (4 O), Zn at 1.92 Å (4 O), In at 2.04 Å (5 O)", "moved_from_there_Å": 0.63, "initial-state_shift_in_r²SCAN_eV": 0.54, "of_which_the_change_from_the_perfect_film_eV": 0.68, "shift_with_the_hole_eV": {"r²SCAN": 0.44, "LAK": 0.43, "HSE06": 0.45}}, {"line": "In 3d of atom 34", "is": "the most changed metal within 4 Å", "neighbours": "O at 2.05, 2.09, 2.09 and 2.11 Å; nearest metal Zn at 3.14 Å", "from_the_defect_Å": 2.36, "in_the_perfect_film": "O at 2.08, 2.11, 2.16, 2.16 and 2.23 Å; nearest metal Zn at 3.18 Å", "moved_from_there_Å": 0.24, "initial-state_shift_in_r²SCAN_eV": 0.64, "of_which_the_change_from_the_perfect_film_eV": 0.63, "shift_with_the_hole_eV": {"r²SCAN": 0.56, "LAK": 0.57, "HSE06": 0.62}}], "other_atoms_within_4_Å": {"columns": "the atom (and its neighbours), its distance from the defect in Å, its initial-state shift in r²SCAN, and the change in that from the perfect film, in eV", "rows": ["O 116 (In2Zn2, was In3Zn) 2.02 0.37 0.30", "Zn 51 (5 O, was 4 O) 2.15 0.46 0.31", "In 25 (5 O, was 6 O) 2.51 -0.15 0.14", "Zn 64 (4 O) 2.54 0.57 0.34", "O 158 (In3Zn) 2.62 0.71 0.60", "O 144 (In3Zn) 2.66 0.51 0.56", "O 123 (InGaZn2) 2.91 0.51 0.19", "O 86 (In2Ga) 3.05 -0.27 -0.25", "O 103 (Ga2Zn) 3.15 0.20 0.08", "In 28 (5 O) 3.17 0.48 0.23", "Ga 40 (4 O) 3.30 -0.06 -0.03", "O 163 (Zn4) 3.40 0.54 0.12", "Zn 67 (4 O) 3.45 0.25 0.13", "O 138 (In2Zn2) 3.59 0.34 -0.17", "O 142 (In2Ga) 3.69 -0.06 0.21", "O 140 (In2Zn) 3.81 -0.10 0.01", "O 91 (In4) 3.90 0.23 0.52", "Zn 48 (4 O) 3.92 0.34 0.15"]}, "initial-state_shifts_in_r²SCAN_of_the_cell's_95_O": {"mean_change_from_the_perfect_film_of_the_12_within_4_Å_eV": 0.24, "greatest_eV": {"here": 0.78, "at_the_same_sites_in_the_perfect_film": 0.81}, "number_over_+0.8_eV": {"here": 0, "at_the_same_sites_in_the_perfect_film": 1}}, "rough_addition_to_the_shifts_beside_the_defect_if_it_were_alone,_with_no_background_or_free_carriers,_as_a_point_charge_in_the_film's_calculated_static_permittivity_eV": 0.37, "mean_seconds_for_one_hole_on_16_vCPUs,_with_the_last_two_starting_from_r²SCAN's_orbitals": {"the start in PBEsol": 224, "r²SCAN": 298, "LAK": 402, "HSE06": 2516}, "run_times": ["r²SCAN ground state, with core levels and field gradients, in VASP, 2 runs (167 to 168 atoms): 529 to 629 s each on 16 vCPUs (AMD EPYC).", "single points with a core hole in r²SCAN, then LAK, then HSE06, in VASP, 2 runs (167 atoms): 2,909 to 3,973 s each on 16 vCPUs (AMD EPYC, Intel Xeon).", "LAK ground state, with core levels and field gradients, in VASP (167 atoms): 620 s on 16 vCPUs (AMD EPYC).", "HSE06 ground state, with core levels and field gradients, in VASP (167 atoms): 2,916 s on 16 vCPUs (Intel Xeon)."]}